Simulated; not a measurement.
{"subject": "Segregation of W in place of Al to the coincidence interface of Al-terminated θ-CuAl2(001) with Ta-terminated WC-type TaN(0001)", "series": ["Guests in place of Al at the coincidence interface of Al-terminated θ-CuAl2(001) with Ta-terminated WC-type TaN(0001), in which the guest changes", "W in place of Al at the interfaces of CuAl2 (θ phase), in which the other material or the faces that meet changes"], "method": "Plane-wave PAW r²SCAN, at a cutoff of 510 eV, with no spin–orbit coupling, zero-point energy or entropy. The periodic cell has 198 sites and one guest for every 1.08 nm² of the interface, 8.5 Å from its images. Its size is fixed, and its second interface, whose atoms are held, is 13.0 Å away across the CuAl2. The learned potential PET-MAD proposed forms at the interface from 83 starts. r²SCAN relaxed 8 of those forms, mostly the likeliest to be lowest. The perfect crystal, in a cell of 96 sites, was searched likewise. Throughout, the perfect crystal included, the guest replaces one Al atom. It may prefer another sort of site, which isn't compared here. A guest beside a vacancy wasn't tried, and a large one may lie lower there. Nor was it tried on the sites of the TaN or inside that, where it may lie lower. Relaxations ran to 0.015 eV/Å, looser than the program's default, on 4 k-points with a Gaussian smearing of 0.25 eV. Each energy is a single point on 22 k-points, at a smearing of 0.15 eV, with a search for lower electronic states, extrapolated to no smearing. In those the program solves a few k-points and interpolates to the rest, which isn't its default, and the search's trials take a coarser mesh. The other cells' meshes are about as dense. The other methods are such single points on r²SCAN's lowest structures, scaled to their own volume of CuAl2: PBEsol (480 eV, lengths × 1.0011) and RPBE (480 eV, lengths × 1.0199). Neighbours are an element's atoms up to 1.25 times as far as its nearest. A Bader charge is left out where the program warned that the basins are ill-defined. A segregation energy is a form's energy less that of the guest's lowest form in the perfect crystal, so a negative one means that the interface binds it. Whether the guest would dissolve or precipitate isn't tested.", "known_errors": "In our tests on 6 cases at interfaces, twice the area moved the lowest segregation energy by 0.04 eV on average (8% of the mean size, and at most 0.11 eV), and the change in the work of separation by 0.07 eV on average (8% of the mean size, and at most 0.18 eV). Harder searches on other potentials found a form over 0.05 eV lower, in the bulk or at the interface, in none of 20 random cases, and on the faces in 4 of 20. None of those tests had a compound wire or SiO2. ", "lab_check": "Too few measurements could be compared to pass or fail our segregation energies at interfaces. Against the only one, a loosely measured enthalpy at Al's interface with Al₂O₃, r²SCAN bound the guest too weakly, by 57% of the measured size.", "clean_interface": {"method": "r²SCAN", "surface_cells_of_wire_and_partner": [3, 15], "angle_between_their_shortest_lattice_vectors_deg": 15.0, "wire_strain_percent": 0, "partner_principal_strains_percent": [0.1, -3.7], "wire_thickness_A": 13.0, "partner_thickness_A": 11.0, "wire_atoms_in_a_full_layer": 18, "wire_atoms_added_at_the_interface": 3, "wires_outer_layers": [{"atoms": 15, "spacing_from_the_partners_first_layer_A": 2.29}], "pairs_across_the_interface": {"Al-N": {"shortest_A": 3.65}, "Al-Ta": {"shortest_A": 2.73, "within_3.49_A": {"pairs_per_nm2": 41.7, "mean_A": 2.83}}, "Cu-Ta": {"shortest_A": 4.0}}, "work_of_separation_J_m2": 4.26, "parted_face": "The faces keep the interface's own arrangement or number of atoms, so they aren't both perfect.", "work_of_adhesion_against_a_perfect_face_J_m2": 3.75, "work_of_parting_one_layer_within_the_wire_J_m2": 2.36, "found_by": "learned potentials' searches over translations and the number of the wire's formula units, with the lowest forms relaxed in r²SCAN. The orientation and termination were chosen, and the interface was kept sharp.", "antisites": "Unlike atoms of the wire have changed places beside the clean interface, so some may lie on the other element's sites. Sites here are named by their atoms in the clean cell. So a guest or vacancy in such an atom's place is really on the other sublattice, and its binding includes that antisite's removal, while the other element in its place restores the crystal's order."}, "in_the_perfect_crystal": [{"form": "in place of Al", "r²SCAN": {"site_without_the_guest": {"neighbours": "4 Cu at a mean 2.56 Å and 11 Al at a mean 3.04 Å", "Voronoi_volume_A3": 15.6}, "guest_off_that_site_A": 0.32, "guest_to_neighbours_A": {"Al": [2.56, 2.88, 2.89, 2.89, 2.89, 2.9, 2.9, 3.02, 3.02], "Cu": [2.71, 2.71, 2.72, 2.72]}, "guest_Voronoi_volume_A3": 15.6, "largest_move_of_the_host_A": 0.18, "guest_Bader_charge_e": -0.92}}], "at_the_interface": [{"form": "in place of Al, 1.2 Å from the plane", "such_places_per_nm2": 0.93, "r²SCAN": {"site_without_the_guest": {"neighbours": "9 Al at a mean 2.95 Å, 3 Ta at a mean 2.85 Å, 2 Cu at a mean 3.40 Å and 3 N at a mean 4.41 Å", "Voronoi_volume_A3": 16.9}, "guest_off_that_site_A": 0.4, "guest_to_neighbours_A": {"Al": [2.73, 2.73, 2.77, 2.82, 2.83, 2.86, 2.9, 2.93, 2.96], "Cu": [2.99, 3.35, 3.66], "Ta": [3.0, 3.0, 3.21]}, "guest_Voronoi_volume_A3": 16.6, "largest_move_of_the_host_A": 0.23, "segregation_energy_eV": -0.88}}, {"form": "in place of Al, 1.2 Å from the plane", "such_places_per_nm2": 0.93, "r²SCAN": {"site_without_the_guest": {"neighbours": "2 Cu at a mean 2.64 Å, 7 Al at a mean 2.98 Å and 3 Ta at a mean 2.87 Å", "Voronoi_volume_A3": 17.1}, "guest_off_that_site_A": 0.48, "guest_to_neighbours_A": {"Cu": [2.7, 2.85, 2.92, 3.26], "Al": [2.73, 2.77, 2.84, 2.85, 2.88, 2.95, 3.01, 3.03, 3.08], "Ta": [3.16, 3.26, 3.26]}, "guest_Voronoi_volume_A3": 16.7, "largest_move_of_the_host_A": 0.46, "segregation_energy_eV": -0.67}}, {"form": "in place of Al, 1.1 Å from the plane", "such_places_per_nm2": 0.93, "r²SCAN": {"site_without_the_guest": {"neighbours": "1 Cu at a mean 2.48 Å, 7 Al at a mean 2.87 Å and 3 Ta at a mean 2.82 Å", "Voronoi_volume_A3": 16.5}, "guest_off_that_site_A": 0.48, "guest_to_neighbours_A": {"Al": [2.72, 2.77, 2.77, 2.79, 2.8, 2.81, 2.82, 2.89, 2.96], "Cu": [2.82, 3.36], "Ta": [3.15, 3.15, 3.24]}, "guest_Voronoi_volume_A3": 16.5, "largest_move_of_the_host_A": 0.95, "segregation_energy_eV": -0.62}}, {"form": "in place of Al, 1.2 Å from the plane", "such_places_per_nm2": 0.93, "r²SCAN": {"site_without_the_guest": {"neighbours": "8 Al at a mean 2.90 Å, 3 Ta at a mean 2.84 Å and 2 N at a mean 4.24 Å", "Voronoi_volume_A3": 17.7}, "guest_off_that_site_A": 0.41, "guest_to_neighbours_A": {"Al": [2.7, 2.75, 2.76, 2.78, 2.79, 2.8, 2.88, 2.9, 2.96], "Ta": [3.02, 3.05, 3.2], "Cu": [3.08]}, "guest_Voronoi_volume_A3": 16.6, "largest_move_of_the_host_A": 0.94, "guest_Bader_charge_e": -2.12, "segregation_energy_eV": -0.6}}, {"form": "in place of Al, 3.5 Å from the plane (the tightest site)", "such_places_per_nm2": 0.93, "r²SCAN": {"site_without_the_guest": {"neighbours": "5 Cu at a mean 2.60 Å and 6 Al at a mean 2.85 Å", "Voronoi_volume_A3": 15.2}, "guest_off_that_site_A": 0.46, "guest_to_neighbours_A": {"Cu": [2.53, 2.75, 2.78, 2.8, 2.98], "Al": [2.59, 2.61, 2.7, 2.72, 2.77, 2.9, 2.97]}, "guest_Voronoi_volume_A3": 14.9, "largest_move_of_the_host_A": 0.44, "guest_Bader_charge_e": -1.87, "segregation_energy_eV": -0.54}}, {"form": "in place of Al, 1.2 Å from the plane", "such_places_per_nm2": 0.93, "r²SCAN": {"site_without_the_guest": {"neighbours": "1 Cu at a mean 2.44 Å, 7 Al at a mean 2.92 Å and 3 Ta at a mean 2.84 Å", "Voronoi_volume_A3": 17.3}, "guest_off_that_site_A": 0.38, "guest_to_neighbours_A": {"Al": [2.72, 2.76, 2.82, 2.84, 2.88, 2.89, 2.94, 3.0, 3.04], "Cu": [2.94, 3.21, 3.28], "Ta": [3.01, 3.03, 3.22]}, "guest_Voronoi_volume_A3": 16.9, "largest_move_of_the_host_A": 0.58, "segregation_energy_eV": -0.5}}, {"form": "in place of Al, 1.2 Å from the plane (the roomiest site)", "such_places_per_nm2": 0.93, "r²SCAN": {"site_without_the_guest": {"neighbours": "1 Cu at a mean 2.76 Å, 7 Al at a mean 2.95 Å and 3 Ta at a mean 2.87 Å", "Voronoi_volume_A3": 18.3}, "guest_to_neighbours_A": {"Al": [2.78, 2.79, 2.79, 2.81, 2.95, 2.96, 3.09, 3.23, 3.26], "Ta": [2.79, 2.86, 2.91], "Cu": [3.08], "N": [3.77, 4.7, 4.7]}, "guest_Voronoi_volume_A3": 17.3, "largest_move_of_the_host_A": 0.44, "segregation_energy_eV": -0.4}}], "lowest_form": {"segregation_energy_eV": {"r²SCAN": -0.88, "PBEsol": -0.85, "RPBE": -0.84}, "agreement": "The methods agree on the sign. In r²SCAN, PBEsol and RPBE the interface binds the guest. They span 0.04 eV, or 5% of the largest."}, "cohesion": {"method": "The cell is parted between its two materials by 13 Å of vacuum, with a dipole correction, and relaxed. The change in the work of separation is the guest's energy on the faces less that in its lowest form at the interface (Rice and Wang's measure), so a positive one strengthens it and a negative one embrittles it. This is ideal brittle parting, with no plasticity, and it matters only as far as the guest gathers there. r²SCAN relaxed 13 of the potential's forms on the faces. The two materials stay joined at the cell's second interface.", "lab_check": "This sort missed its lab check, of the sign of a guest's effect on adhesion. With the guest in the lowest form that counted on either face, r²SCAN (in some cases r²SCAN+rVV10) had the right sign in 12 of 13 cases where it lowers a measured adhesion, and in 6 of 11 where it raises one (3 of 11 before we found values on oxides' faces unsound, and stopped counting them). With the guest kept on the wire's face those were 9 of 13 and 9 of 11. Most of the measurements are loose, and a bare face can be far more reactive than a real one.", "doubts": ["Some of these results are doubtful; see the notes after them."], "with_the_guest_on_the_face_of_the_wire": {"form": "in place of Al, 1.3 Å beneath the outermost plane of the face of CuAl2, though open to the vacuum", "r²SCAN": {"site_without_the_guest": {"neighbours": "9 Al at a mean 2.79 Å and 3 Cu at a mean 3.49 Å"}, "guest_off_that_site_A": 0.63, "guest_to_neighbours_A": {"Al": [2.63, 2.63, 2.64, 2.7, 2.71, 2.72, 2.76, 2.81, 2.82], "Cu": [3.03, 3.12, 3.52]}, "largest_move_of_the_host_A": 0.83, "change_in_work_function_eV": -0.06, "segregation_energy_eV": -1.72}, "change_in_work_of_separation_eV_per_guest": {"r²SCAN": -0.85, "PBEsol": -0.75, "RPBE": -0.71}, "at_this_coverage": {"r²SCAN": {"J_m2": -0.13, "percent_of_the_clean_work": -3.0}}, "agreement": "The methods agree on the sign. In r²SCAN, PBEsol and RPBE it lowers the work of this parting, which may not be the easiest. They span 0.14 eV, or 16% of the largest."}, "with_the_guest_on_the_face_of_the_other_material": {"form": "1.9 Å beyond the outermost plane of the face of TaN, with one Al site left empty on the other face", "r²SCAN": {"site_without_the_guest": {"neighbours": "9 Al at a mean 2.79 Å and 3 Cu at a mean 3.49 Å"}, "guest_to_neighbours_A": {"Ta": [2.55, 2.58, 2.58]}, "largest_move_of_the_host_A": 0.6, "guest_Bader_charge_e": -0.64, "change_in_work_function_eV": -0.58}, "change_in_work_of_separation_eV_per_guest": {"r²SCAN": 1.66, "PBEsol": 1.92, "RPBE": 1.3}, "at_this_coverage": {"r²SCAN": {"J_m2": 0.25, "percent_of_the_clean_work": 5.8}}}, "notes_on_the_results": {"doubts": ["A form on the faces that relaxed about 0.1 eV lower isn't counted, since in it the host slid or rebuilt.", "In r²SCAN, on the faces, the cell without the guest is magnetic, which may be an artefact.", "The clean CuAl2 parts more easily within itself, so this isn't where the joint would break, and its own atoms may also gain by staying on the other face.", "So its faces are metastable, and the value of a guest that disturbs them is unsure by up to about 1.5 eV."]}}, "structure": {"about": "The lowest form at the interface, relaxed in r²SCAN, in Å, from the guest outwards. The interface is normal to z.", "cell": [[6.001, 6.001, 0.0], [-12.001, 6.001, 0.0], [-0.927, -0.064, 23.993]], "atoms": "W 0.00 0.00 0.00; Al -1.76 -2.07 0.24; Al 1.29 1.03 -2.18; Al -2.57 0.96 0.38; Al -0.49 2.76 0.32; Al -0.76 -1.00 -2.53; Al 2.06 1.96 0.27; Al 2.79 -0.76 0.23; Al 1.02 -2.73 0.32; Al -1.55 1.52 -2.01; Cu 1.54 -1.70 -1.93; Ta -0.12 -1.56 2.55; Ta -0.90 1.24 2.57; Ta 1.87 0.43 2.57; Cu -2.99 -0.59 -1.38; Cu -0.44 -3.28 -1.55; Ta -2.90 -0.75 2.56; N 0.28 0.05 4.02; Ta 1.09 3.26 2.58; Ta 2.69 -2.37 2.56; Cu -0.19 2.72 -3.61; Cu -1.19 4.15 -1.61; Cu 2.79 -0.36 -3.67; N -1.72 -1.95 4.02; Al -2.81 -2.96 -2.53; N -2.52 0.86 4.03; Cu -3.05 -0.32 -3.74; Al -4.69 -1.22 0.25; Al 0.73 0.64 -4.81; Al -3.27 3.71 0.21; Ta -3.71 2.07 2.55; N -0.51 2.86 4.04; N 1.08 -2.75 4.03; Cu -0.28 -3.24 -3.85; N 2.27 2.05 4.04; Ta -1.70 4.04 2.57; Ta 0.66 -4.36 2.56; Al 4.95 1.22 0.25; N 3.08 -0.75 4.02; Al -4.37 1.49 -2.34; Al 3.85 -3.49 0.25; Al 3.75 -2.43 -2.66; Ta 3.85 2.43 2.54; Al 1.68 -4.38 -2.47; Ta 4.66 -0.36 2.51; Al -1.12 -1.24 -5.13; Cu -2.92 3.37 -3.10; Al -5.26 1.59 0.32; Al 4.83 0.60 -2.61; Ta -0.91 1.25 5.47; Ta -0.11 -1.55 5.47; Al -2.29 1.77 -4.98; Al 1.81 -2.36 -4.94; Ta 1.89 0.45 5.47; Al -5.09 -1.25 -2.60; Al 5.89 -1.53 0.22; N -4.51 -1.14 4.03; Ta -2.91 -0.75 5.46; Ta -5.70 0.05 2.54; N -3.31 3.67 4.03; Al 3.68 1.68 -4.94; Al 1.81 3.64 -4.97; Ta 1.09 3.25 5.48; Ta 2.69 -2.35 5.47; Cu -3.23 5.50 -1.56; N 5.07 1.25 4.02; N 3.88 -3.54 4.03; Cu -0.24 2.67 -6.07; Cu 5.64 -3.31 -1.45; Cu 2.70 -0.39 -6.15; Ta 3.50 -5.15 2.56; Ta 5.49 -3.14 2.57; Al -1.25 4.67 -4.85; Ta -2.11 -3.55 5.47; N -5.31 1.66 4.02; Ta -3.71 2.06 5.46; N 0.29 0.05 6.92; Cu -3.25 -0.31 -6.12; Ta -1.71 4.06 5.46; Ta 0.68 -4.35 5.47; Al 4.79 -1.32 -5.00; Cu -0.21 -3.28 -6.25; Ta 4.68 -0.35 5.46; Al -5.30 0.54 -4.91; N 5.87 -1.54 4.02; Al -1.01 0.46 -7.25; Al 6.70 -1.38 -2.66; Al -7.37 -0.25 0.28; N -1.71 -1.95 6.92; N -2.51 0.86 6.92; N -0.51 2.86 6.92; N 1.09 -2.75 6.93; Al 1.76 1.67 -7.15; N 2.29 2.05 6.93; Al 3.67 -4.28 -5.09; Al -4.25 3.65 -5.13; N 3.09 -0.75 6.93; Al -7.22 0.62 -2.61; Cu 5.74 -3.39 -3.88; Al 7.84 0.54 0.34; Ta -5.71 0.06 5.46; Al -2.33 -2.38 -7.22; Ta 7.49 -1.15 2.55; Ta 3.49 -5.15 5.46; Al 0.90 -1.59 -8.12; N -4.51 -1.15 6.92; N -7.31 -0.34 4.02; Ta 5.49 -3.14 5.46; Al 6.71 0.70 -5.02; Al -2.23 3.64 -7.28; N -3.31 3.66 6.91; Ta -0.90 1.25 8.37; Ta -0.10 -1.55 8.38; Al -4.17 1.71 -7.28; Ta 1.90 0.45 8.39; Al 4.76 0.60 -7.18; N 3.89 -3.54 6.92; N 5.09 1.25 6.93; Al 3.74 -2.35 -7.51; Cu -0.34 2.48 -8.47; N 7.88 0.46 4.02; N -5.31 1.66 6.91; Ta -2.90 -0.75 8.37; Al 1.69 -4.39 -7.57; Cu 2.87 -0.09 -8.55; Cu -3.10 -0.26 -8.50; N 1.88 -5.54 6.91; Ta 1.10 3.25 8.39; Ta 2.69 -2.35 8.39; Cu 5.71 -3.44 -6.27; Al -5.44 -1.15 -7.29; N 5.89 -1.54 6.92; Cu -0.61 -3.57 -8.60; Ta 7.49 -1.14 5.46; Ta -2.10 -3.55 8.39; Ta -3.70 2.06 8.36; Ta -1.70 4.05 8.35; Ta 0.69 -4.35 8.39; Cu 8.71 -0.25 -3.90; Ta 4.70 -0.35 8.39; N 0.30 0.06 9.81; Al 6.58 -1.23 -7.25; Al 2.00 3.30 -9.21; N -7.31 -0.34 6.90; Ta -5.70 0.05 8.35; N -1.71 -1.95 9.81; N -2.52 0.87 9.80; N -0.49 2.87 9.83; N 1.09 -2.73 9.86; N 2.30 2.06 9.83; N 3.11 -0.75 9.85; Ta 3.49 -5.14 8.35; Al 1.23 0.89 -10.32; Ta 5.50 -3.14 8.36; Al -1.60 0.92 -10.35; Al -1.58 -1.92 -10.30; Cu 8.79 -0.27 -6.30; Cu 2.24 -1.24 -10.51; N -4.51 -1.15 9.83; Cu 0.55 -2.93 -10.52; N -3.31 3.65 9.79; Cu 6.03 -3.14 -8.61; Al -7.43 0.77 -8.04; Al -2.24 3.63 -10.23; Cu 0.10 3.00 -10.70; Al 2.87 -3.57 -10.13; N 3.91 -3.54 9.80; Al 3.97 1.32 -10.34; N 5.11 1.25 9.85; Al -4.31 1.54 -10.24; Al 4.60 -1.41 -10.13; N -5.29 1.66 9.79; Ta 7.49 -1.15 8.36; Cu -3.69 -0.78 -10.69; Ta -0.93 1.25 11.24; Ta -0.14 -1.52 11.29; N 1.90 -5.55 9.81; Ta 1.89 0.43 11.28; N 5.90 -1.54 9.82; Ta -2.91 -0.74 11.25; Ta 1.10 3.24 11.37; Ta 2.72 -2.36 11.33; Ta -2.09 -3.55 11.28; Al -6.18 -0.51 -10.33; Ta -1.74 4.09 11.23; Ta -3.72 2.06 11.31; Cu 8.47 -0.71 -8.63; Ta 0.70 -4.38 11.33; Al 6.71 0.70 -10.14; N -7.30 -0.34 9.76; Ta 4.71 -0.37 11.38; Cu 5.21 -4.04 -10.60; Cu 3.35 -5.89 -10.59; Ta -5.74 0.08 11.23; Al 7.12 -1.83 -10.37; Ta -4.50 4.82 11.25; Ta -6.48 2.84 11.25; Ta -8.49 0.83 11.21"}, "run_times": ["relaxations with the learned potential PET-MAD, which propose the guest's sites, 3 runs (96 to 198 atoms): 62 to 934 s each on 16 vCPUs (AMD EPYC).", "r²SCAN relaxation, 2 runs (96 atoms): 94 to 277 s each on 8 vCPUs (AMD EPYC, AMD EPYC 9755).", "r²SCAN single point, with a search for lower electronic states, in the DFT code (96 atoms): 359 s on 8 vCPUs (AMD EPYC).", "r²SCAN single point, with a search for lower electronic states, in the DFT code, 12 runs (96 to 198 atoms): 21 to 444 s each on one H100.", "PBEsol stresses of the perfect crystal, for its lattice, in the DFT code (6 atoms): 51 s on 16 vCPUs (AMD EPYC).", "PBEsol single point, with a search for lower electronic states, in the DFT code, 2 runs (96 atoms): 186 to 291 s each on 8 vCPUs (AMD EPYC 9755, Intel Xeon).", "RPBE stresses of the perfect crystal, for its lattice, in the DFT code (6 atoms): 49 s on 16 vCPUs (AMD EPYC).", "RPBE single point, with a search for lower electronic states, in the DFT code, 2 runs (96 atoms): 222 to 235 s each on 8 vCPUs (AMD EPYC, AMD EPYC 9755).", "r²SCAN relaxation, 39 runs (198 atoms): 16 to 294 s each on one H100.", "PBEsol single point, with a search for lower electronic states, in the DFT code, 5 runs (198 atoms): 38 to 82 s each on one H100.", "RPBE single point, with a search for lower electronic states, in the DFT code, 5 runs (198 atoms): 32 to 209 s each on one H100.", "r²SCAN relaxation, in which at least one calculation stopped for want of memory, 4 runs: 448 to 671 s each on 16 vCPUs (AMD EPYC).", "r²SCAN relaxation, 3 runs (198 atoms): 765 to 1,348 s each on 16 vCPUs (AMD EPYC, Intel Xeon 6975P-C)."]}